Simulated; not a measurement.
{"formula": "CaSO3", "space_group": "P2_1/m", "property": "elastic stiffness", "method": {"name": "r²SCAN, from the stresses under strains of about 1% with the atoms relaxed, at 0 K", "program": "dft", "known_error": "In our tests of r²SCAN on semiconductors and insulators without moments, the bulk modulus was typically 6% from the measured one (167 crystals), and the shear modulus 4%, mostly too high (57)."}, "notes": ["The constants are the independent ones, in Voigt's notation, with x along a and y in the plane of a and b.", "The first three moduli are a polycrystal's, as Hill's means of Reuss's and Voigt's bounds, and they give the sound speeds and the Debye temperature. The hydrostatic bulk modulus is a single crystal's, in the limit of zero pressure. The minimum conductivity is Cahill's estimate of what vibrations alone would carry in the same solid fully disordered, at high temperature, and isn't the crystal's.", "An elastically stable crystal can still have unstable vibrations.", "The remaining notes are on the crystal's structure and ground state.", "The gap in r²SCAN is typically 20 to 30% too narrow, by our tests."], "caution": "Some of these results are doubtful; see the notes after them.", "values": {"bulk_modulus_GPa": 72.2, "shear_modulus_GPa": 33.9, "young_modulus_GPa": 87.9, "poisson_ratio": 0.3, "elastically_stable": true, "elastic_constants_GPa": {"C11": 160, "C12": 44.4, "C13": 44.7, "C22": 149, "C23": 33.1, "C33": 128, "C44": 16.1, "C55": 38.4, "C66": 35.5, "C15": 13.1, "C25": 4.9, "C35": 23.8, "C46": 8.8}, "density_g_per_cm3": 3.18, "hydrostatic_bulk_modulus_GPa": 68.7, "bulk_modulus_bounds_GPa": [68.7, 75.7], "shear_modulus_bounds_GPa": [28.8, 39.0], "universal_anisotropy_index": 1.9, "bulk_over_shear_modulus": 2.13, "young_moduli_along_x_y_z_GPa": [136, 132, 102], "linear_compressibilities_along_x_y_z_per_TPa": [3.7, 4.37, 6.48], "longitudinal_sound_speed_km_per_s": 6.07, "transverse_sound_speed_km_per_s": 3.26, "mean_sound_speed_km_per_s": 3.64, "debye_temperature_K": 467, "minimum_lattice_thermal_conductivity_W_per_m_K": 1.3}, "structure": {"cell": {"a": 4.257, "b": 5.115, "c": 5.99, "beta": 105.99}, "sites": [["Ca", "2e", 0.1559, 0.25, 0.2827], ["S", "2e", 0.4247, 0.25, 0.8324], ["O", "2e", 0.7983, 0.25, 0.8818], ["O", "4f", 0.3139, 0.015, 0.6705]], "relaxed_in": "r²SCAN", "starting_structure": "a calculated one from the Open Quantum Materials Database"}, "ground_state": {"method": "r²SCAN", "program": "dft", "energy_above_hull_meV_per_atom": 101, "magnetic_order": "none"}, "notes_on_the_results": {"notes": ["The crystal is so anisotropic that its polycrystal's shear modulus, and what follows from that, is only a rough guide.", "The remaining notes are on the crystal's structure and ground state.", "Another structure of this formula, one built by analogy with a form of CaSeO₃, in space group P2_1/c, lies 17 meV per atom below the crystal."]}, "run_times": {"this_property": ["r²SCAN relaxation in a fixed cell for the elastic constants, 9 runs (10 atoms, 144 k-points): from 5 s (2 steps) to 29 s (6 steps) on 16 vCPUs, summing to 2.2 min."]}}